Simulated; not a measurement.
{"formula": "Ti2Ni2SnSb", "space_group": "I-42d", "property": "lattice thermal conductivity", "of": {"temperature_K": 600}, "method": {"name": "the phonons' Boltzmann equation with three-phonon, four-phonon and isotope scattering but none by electrons, and wave-like tunnelling between branches, on forces from r²SCAN", "program": "The DFT code, phono3py 4.13 and FourPhonon 1.3, with our own scripts for the force constants", "known_error": "In our test on six metals, against the lattice's part in published calculations that have the electrons' scattering, three came within 15% and three were about 2 to 4 times too high, and four carbides and nitrides that we checked for their high values were 4 to 9 times too high."}, "notes": ["The crystal is taken as perfectly ordered, and any mixing of its elements on one kind of site, as in a solid solution, would usually lower the conductivity, and greatly if their masses differ widely.", "The conductivity is a mean over directions, for the perfect lattice as it is at 0 K, whether or not that survives to this temperature.", "The force constants were fitted to the forces in 118 randomly displaced supercells, without the long-range forces of Born charges, which need a gap.", "In r²SCAN the crystal has no gap, or one of under 0.1 eV. Heat that electrons carry, which is most of a good metal's, is left out, and so is their scattering of phonons. In our test, InAs, InSb and black phosphorus, whose calculated gaps are under 0.1 eV, came within 13% of their measured conductivities. Cu, TiC and θ-TaN came within 15% of the lattice's part in published calculations that have that scattering, but W was 4 times as high. Al was about 2 to 3.5 times as high as published even without it. TiN, HfN, TaC and NbC, which were checked for their high values, were 4 to 9 times as high as published lattice parts.", "The strongest bonds set the cubic forces' share, which says little of a loosely held atom.", "The carriers' medians are weighted by the heat that each mode carries, and that of the free path needn't be the product of the other two. These medians follow whichever modes still carry the heat, so more scattering can raise them.", "Branches are counted from the lowest at each wavevector.", "The phonons' mesh has 810 wavevectors, and a listed mode's share of the heat is that of all its equivalent wavevectors together. The modes nearest Γ also stand for the longer waves that the mesh misses, so their shares, and those of the lowest frequencies, depend on the mesh.", "Tunnelling between branches is in the conductivity, and is left out of the shares of the heat and of the medians.", "The heat capacity and the diffusivity too are the vibrations' alone.", "The supercells' electrons are smeared by 0.2 eV, which weakens any anomaly that comes from the Fermi surface.", "Wavevectors q are in the reciprocal axes of the conventional cell.", "The values leave out spin–orbit coupling."], "caution": "Some of these results are doubtful; see the notes after them.", "structure": {"cell": {"a": 5.903, "c": 11.816}, "sites": [["Ti", "8c", 0, 0, 0.2479], ["Ni", "8d", 0.2546, 0.25, 0.125], ["Sn", "4a", 0, 0, 0], ["Sb", "4b", 0, 0, 0.5]], "relaxed_in": "r²SCAN", "starting_structure": "a guess, made by putting other elements into another crystal's structure, and relaxing or resizing it with learned potentials"}, "values": {"conductivity_W_per_m_K": 6.0, "conductivity_by_axis_W_per_m_K": {"a": 6.0, "b": 6.0, "c": 5.9}, "isotopically_pure_conductivity_W_per_m_K": 6.1, "conductivity_in_100_nm_grains_W_per_m_K": 4.2, "conductivity_by_axis_within_one_100_nm_grain_W_per_m_K": {"a": 4.3, "b": 4.3, "c": 4.2}, "frequency_below_which_heat_is_carried_in_100_nm_grains_cm-1": {"50%": 79, "90%": 191}, "percent_of_heat_by_the_lowest_three_branches_in_100_nm_grains": 71, "lattice_thermal_diffusivity_mm2_per_s": 2.5, "isochoric_heat_capacity_MJ_per_m3_K": 2.37, "heat_carriers": {"median_free_path_nm": 30, "median_speed_km_per_s": 2.9, "median_lifetime_ps": 10, "percent_of_heat_capacity_that_carries_half_the_heat": 1.4}, "frequency_below_which_heat_is_carried_cm-1": {"50%": 73, "90%": 134}, "percent_of_heat_by_frequency_cm-1": {"0 to 25": 6, "25 to 50": 23, "50 to 75": 23, "75 to 100": 27, "100 to 125": 8, "125 to 150": 4, "150 to 175": 0, "175 to 200": 2, "200 to 225": 3, "over 225": 3}, "percent_of_heat_by_branch": {"1": 24, "2": 25, "3": 29, "4": 3, "5": 2, "6": 1, "7 to 36": 16}, "modes_that_carry_the_most_heat": [{"branch": 3, "at": "q = (1/9, 0, 1/5)", "equivalent_wavevectors": 8, "frequency_cm-1": 47, "speed_km_per_s": 5.4, "lifetime_ps": 24, "percent_of_heat": 4.0}, {"branch": 3, "at": "q = (1/9, 1/9, 1/5)", "equivalent_wavevectors": 8, "frequency_cm-1": 58, "speed_km_per_s": 5.3, "lifetime_ps": 23, "percent_of_heat": 3.3}, {"branch": 3, "at": "q = (1/9, 0, 0)", "equivalent_wavevectors": 4, "frequency_cm-1": 36, "speed_km_per_s": 5.6, "lifetime_ps": 24, "percent_of_heat": 2.6}, {"branch": 2, "at": "q = (1/9, 0, 0)", "equivalent_wavevectors": 4, "frequency_cm-1": 20, "speed_km_per_s": 3.1, "lifetime_ps": 64, "percent_of_heat": 2.1}, {"branch": 3, "at": "q = (1/9, 1/9, 0)", "equivalent_wavevectors": 4, "frequency_cm-1": 50, "speed_km_per_s": 5.4, "lifetime_ps": 24, "percent_of_heat": 2.0}, {"branch": 3, "at": "q = (2/9, 1/9, 1/5)", "equivalent_wavevectors": 16, "frequency_cm-1": 82, "speed_km_per_s": 5.0, "lifetime_ps": 9.8, "percent_of_heat": 2.0}, {"branch": 1, "at": "q = (1/9, 0, 0)", "equivalent_wavevectors": 4, "frequency_cm-1": 19, "speed_km_per_s": 3.0, "lifetime_ps": 62, "percent_of_heat": 2.0}, {"branch": 3, "at": "q = (1/9, 0, 2/5)", "equivalent_wavevectors": 8, "frequency_cm-1": 71, "speed_km_per_s": 5.2, "lifetime_ps": 16, "percent_of_heat": 1.9}], "heat_capacity_weighted_anharmonic_linewidth_percent_of_frequency": 1.5, "cubic_forces_at_classical_thermal_displacements_percent_of_harmonic": 22, "four_phonon_percent_of_heat_carrying_phonons_scattering": 9, "tunnelling_percent_of_conductivity": 6}, "ground_state": {"method": "r²SCAN", "program": "dft", "energy_above_hull_meV_per_atom": 10, "magnetic_order": "none"}, "notes_on_the_results": {"notes": ["Its phonons live so long that scattering by electrons, which is left out, may well dominate. So the conductivity may be several times too high, and fall too fast with temperature.", "The conductivity would be 10% higher without four-phonon scattering, and 2% lower in the relaxation-time approximation.", "Our own correction for the longest sound waves, which phono3py's mesh samples poorly, gives 9% of the conductivity.", "The grains' walls are taken to scatter every phonon. The conductivity in grains includes 0.35 W/(m K) of tunnelling, which was calculated again with the walls' scattering added to the modes' widths. The values by axis within one grain include tunnelling.", "Tunnelling isn't calculated again for the mean values without four-phonon scattering and with one isotope of each element, but is held at 0.36 W/(m K).", "By the fitted force constants, the lowest optical mode at Γ is 103 cm⁻¹, moving the atoms mostly perpendicular to c, with 44% of its kinetic energy on Sn, 27% on Sb, 18% on Ni and 11% on Ti; and the lowest mode of the waves that double the cell, at the zone-boundary point q = (0, 0, 1), is 76 cm⁻¹, moving the atoms mostly perpendicular to c, with 34% of its kinetic energy on Sn, 26% on Sb, 23% on Ni and 16% on Ti. A mode can be low because its atoms are heavy, so these shares needn't show which atom is held most loosely.", "A separate calculation of its harmonic spectrum, by frozen waves, found no imaginary mode at its own wavevectors."]}, "run_times": {"this_property": ["Drawing of randomly displaced supercells: 2 s on 4 vCPUs (Intel Xeon).", "r²SCAN single point, 122 runs: from 19 s (36 atoms, 36 k-points) to 3.7 min (60 atoms, 60 k-points) on 16 vCPUs, summing to 2.4 h.", "phono3py and FourPhonon, phonon Boltzmann transport with three-phonon scattering and randomly sampled four-phonon processes, after a fit of force constants to given forces (12 atoms, 810 three-phonon q-points): 3.9 min on 16 vCPUs (AMD EPYC).", "Together these used 39 vCPU-hours."]}}